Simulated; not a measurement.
{"formula": "LiIn", "space_group": "Fd-3m", "property": "sound speeds, the Debye temperature, and rough estimates of the thermal conductivity", "method": {"name": "Christoffel's equation for sound, starting from the crystal as relaxed in optB88-vdW", "program": "VASP 6.6.1", "run_in": "optB88-vdW", "by_quantity": ["Debye temperature, longitudinal speed of sound, transverse speed of sound: optB88-vdW, from the elastic constants"], "in_general": "The elastic constants, from strained cells in the ground state's own method, give the speeds and the Debye temperature. Cahill's model gives the conductivity of a glass, and Slack's formula a rough one for the crystal, with no scattering calculated and the anharmonicity guessed from Poisson's ratio. In our test on 51 measured crystals, with r²SCAN's elastic constants, Slack's was typically off by a factor of 2.6, either way. The ground state's own program gives the stresses. Our own scripts fit the elastic constants to them, and apply the published formulas."}, "structure": {"origin_choice": 2, "cell": {"a": 6.878}, "sites": [["Li", "8a", 0.125, 0.125, 0.125], ["In", "8b", 0.375, 0.375, 0.375]], "relaxed_in": "optB88-vdW", "starting_structure": "a measured one from the Crystallography Open Database"}, "values": {"longitudinal_sound_speed_of_a_polycrystal_in_km/s": 2.98, "shear_sound_speed_of_a_polycrystal_in_km/s": 1.27, "Debye_mean_of_the_sound_speeds_in_km/s": 1.1, "highest_sound_speed_in_any_direction_in_km/s": 3.63, "lowest_sound_speed_in_any_direction_in_km/s": 0.33, "acoustic_impedance_of_a_polycrystal_in_MRayl": 14.8, "Debye_temperature_from_the_elastic_constants_in_K": 120, "least_lattice_thermal_conductivity_at_300_K_by_Cahill's_model_in_W/(m_K)": 0.4, "lattice_thermal_conductivity_at_300_K_by_Slack's_formula_in_W/(m_K)": null}, "notes_on_the_results": {"notes": ["Sound, from the elastic constants by VASP's optB88-vdW: in a polycrystal 2.98 km/s lengthwise and 1.27 in shear, from a bulk modulus of 33.4 GPa, a shear modulus of 8.0 GPa and a density of 4.97 g/cm³. Its acoustic impedance is 14.8 MRayl.", "The three waves' speeds in km/s are 2.62, 2.21 and 2.21 along a. Over all directions they range from 0.33 to 3.63.", "Debye temperature: 120 K, from a mean speed of 1.10 km/s, which is over the single crystal's directions and weights the slowest waves most.", "Cahill's model gives 0.40 W/(m K) at 300 K for the conductivity that its lattice would have as a glass, which is roughly the least that it could have.", "In optB88-vdW it is a metal, whose electrons carry and scatter heat, so Slack's estimate is left out."]}, "run_times": {"this_calculation": ["The learned potential PET-OMat, finite-difference Hessian to precondition DFT's relaxation, 2 runs (4 atoms): 11 s each on 4 vCPUs (AMD EPYC).", "VASP, optB88-vdW relaxation in a fixed cell for the elastic constants, 2 runs (4 atoms, 15×15×15 k-mesh, 3 steps): 4.4 to 5.0 min each on 16 vCPUs (AMD EPYC).", "Together these used 2.5 vCPU-hours."]}}